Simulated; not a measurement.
{"material": "amorphous Ho₀.₉Ca₀.₁O₁.₄₅ on GaN", "family": "amorphous insulators on GaN and silicon carbide", "design": {"channel": "GaN", "host": "Ho", "guest": "Ca", "share": 0.1, "nitrogen": 0}, "what": "one periodic stack of amorphous Ho₀.₉Ca₀.₁O₁.₄₅ and GaN(0001), with two interfaces", "formula": "Ca4Ga120Ho38H18N120O70", "method": "Quenched from the melt with the learned potential PET-MAD, and partly relaxed in r²SCAN (our DFT code) with the channel's inner planes held. The barriers use this stack's line-up, HSE06 edges for the channel, and dielectric-dependent PBE0 edges for the vibrating glass. The channel is two mirrored halves, whose backs are capped with hydrogen and face each other across a gap.", "check_against_measurements": {"summary": "Barriers for holes were compared with 18 photoemission values from three groups, mostly of simple oxides on GaN. A change of insulator within one group's values was 0.63 eV off, against 1.03 eV for predicting no change, but among the metal oxides alone it was hardly better than predicting no change. Barriers for electrons failed the same check (1.6 eV off, no better than no change), and oxynitrides, the interface's own dipole and the other properties are unchecked.", "properties": {"barrier for holes": {"bar": "missed, with an error in a change of 0.63 eV, where 0.5 was allowed and predicting no change gives 1.03", "least_change_taken_as_resolved": "0.65 eV"}}, "failed": {"barrier for electrons": "an error in a change of 1.63 eV, against a bar of 0.50 and 1.60 for predicting no change"}}, "known_limit": "Against 12 measured cases on GaN and SiC, ten of this method's conduction edges were within about 0.8 eV, as often high as low. MgO's was about 3 eV too low, and that of an oxide of Al and Ti 1.5 eV too high. So a change in the barrier for electrons between insulators was no better than predicting none. Where our DFT code holds a lanthanide's 4f shell in the core, it uses pslibrary's PAW files with an added f projector. That projector was set by agreement with VASP, so a repeat in VASP isn't wholly independent.", "caveats": ["The learned potential treated Ho as Y. DFT has Ho with its 4f shell in the core, so the edges leave out any 4f levels.", "By our own rule, a cell is partly crystallised if its cations' strongest Bragg peak is over half a perfect crystal's. Glassy ones have 0.15 to 0.4 of it, and some lie between.", "The hybrid's gaps of these glasses can miss those of real films by about 2 eV either way. Silica's is 9.9 eV against a measured 8.9 (Afanas'ev and Stesmans, 2000), and MgO's barriers on GaN are 2.3 eV for holes and 0.1 for electrons, against a measured 1.2 and 2.8 (Supardan and colleagues, 2019)."], "quench_ps": 13.8, "partly_crystallised": false, "strongest_bragg_peak_of_the_cations": 0.257, "barriers_ev": {"electrons": 1.3, "holes": 1.002}, "r2scan_gap_at_one_k_point_ev": 2.315, "largest_force_left_ev_angstrom": 0.043, "structure_from_learned_potential": {"lattice_angstrom": [[9.567, 5.524, 0.0], [-9.567, 5.524, 0.0], [0.0, 0.0, 48.258]], "sites_fractional": [["Ga", 0.0006, 0.492, 0.5819], ["Ga", 0.1721, 0.838, 0.5808], ["Ga", 0.9995, 0.9988, 0.5746], ["Ga", 0.1786, 0.3357, 0.5867], ["Ga", 0.3255, 0.6672, 0.5859], ["Ga", 0.3372, 0.1624, 0.5823], ["Ga", 0.5064, 0.5005, 0.5828], ["Ga", 0.6589, 0.823, 0.581], ["Ga", 0.5038, 0.9999, 0.5812], ["Ga", 0.668, 0.3323, 0.5743], ["Ga", 0.8398, 0.6675, 0.583], ["Ga", 0.8422, 0.1653, 0.5804], ["N", 0.1621, 0.6648, 0.5684], ["N", 0.3393, 0.0013, 0.5671], ["N", 0.1702, 0.167, 0.5695], ["N", 0.3381, 0.5034, 0.5708], ["N", 0.495, 0.8287, 0.5686], ["N", 0.4998, 0.3311, 0.5675], ["N", 0.6724, 0.6639, 0.5681], ["N", 0.8285, 0.9912, 0.5669], ["N", 0.6742, 0.1674, 0.5677], ["N", 0.8359, 0.4999, 0.5681], ["N", 0.002, 0.833, 0.5674], ["N", 0.011, 0.3314, 0.5686], ["Ga", 0.1671, 0.6664, 0.5282], ["Ga", 0.3341, 0.0002, 0.5274], ["Ga", 0.169, 0.1696, 0.5278], ["Ga", 0.3334, 0.5012, 0.5295], ["Ga", 0.498, 0.8313, 0.5282], ["Ga", 0.4986, 0.3336, 0.5269], ["Ga", 0.6673, 0.666, 0.5279], ["Ga", 0.831, 0.9982, 0.5265], ["Ga", 0.6671, 0.1649, 0.5268], ["Ga", 0.8358, 0.5021, 0.5271], ["Ga", 0.0003, 0.8317, 0.5268], ["Ga", 0.0026, 0.3335, 0.5282], ["N", 0.0, 0.5, 0.5143], ["N", 0.1667, 0.8333, 0.5143], ["N", 0.0, 0.0, 0.5143], ["N", 0.1667, 0.3333, 0.5143], ["N", 0.3333, 0.6667, 0.5143], ["N", 0.3333, 0.1667, 0.5143], ["N", 0.5, 0.5, 0.5143], ["N", 0.6667, 0.8333, 0.5143], ["N", 0.5, 0.0, 0.5143], ["N", 0.6667, 0.3333, 0.5143], ["N", 0.8333, 0.6667, 0.5143], ["N", 0.8333, 0.1667, 0.5143], ["Ga", 0.0, 0.5, 0.4738], ["Ga", 0.1667, 0.8333, 0.4738], ["Ga", 0.0, 0.0, 0.4738], ["Ga", 0.1667, 0.3333, 0.4738], ["Ga", 0.3333, 0.6667, 0.4738], ["Ga", 0.3333, 0.1667, 0.4738], ["Ga", 0.5, 0.5, 0.4738], ["Ga", 0.6667, 0.8333, 0.4738], ["Ga", 0.5, 0.0, 0.4738], ["Ga", 0.6667, 0.3333, 0.4738], ["Ga", 0.8333, 0.6667, 0.4738], ["Ga", 0.8333, 0.1667, 0.4738], ["N", 0.1667, 0.6667, 0.4605], ["N", 0.3333, 1.0, 0.4605], ["N", 0.1667, 0.1667, 0.4605], ["N", 0.3333, 0.5, 0.4605], ["N", 0.5, 0.8333, 0.4605], ["N", 0.5, 0.3333, 0.4605], ["N", 0.6667, 0.6667, 0.4605], ["N", 0.8333, 1.0, 0.4605], ["N", 0.6667, 0.1667, 0.4605], ["N", 0.8333, 0.5, 0.4605], ["N", 0.0, 0.8333, 0.4605], ["N", 1.0, 0.3333, 0.4605], ["Ga", 0.1667, 0.6667, 0.4199], ["Ga", 0.3333, 1.0, 0.4199], ["Ga", 0.1667, 0.1667, 0.4199], ["Ga", 0.3333, 0.5, 0.4199], ["Ga", 0.5, 0.8333, 0.4199], ["Ga", 0.5, 0.3333, 0.4199], ["Ga", 0.6667, 0.6667, 0.4199], ["Ga", 0.8333, 1.0, 0.4199], ["Ga", 0.6667, 0.1667, 0.4199], ["Ga", 0.8333, 0.5, 0.4199], ["Ga", 0.0, 0.8333, 0.4199], ["Ga", 1.0, 0.3333, 0.4199], ["N", 0.0, 0.5, 0.4067], ["N", 0.1667, 0.8333, 0.4067], ["N", 0.0, 0.0, 0.4067], ["N", 0.1667, 0.3333, 0.4067], ["N", 0.3333, 0.6667, 0.4067], ["N", 0.3333, 0.1667, 0.4067], ["N", 0.5, 0.5, 0.4067], ["N", 0.6667, 0.8333, 0.4067], ["N", 0.5, 0.0, 0.4067], ["N", 0.6667, 0.3333, 0.4067], ["N", 0.8333, 0.6667, 0.4067], ["N", 0.8333, 0.1667, 0.4067], ["Ga", 0.0, 0.5, 0.3661], ["Ga", 0.1667, 0.8333, 0.3661], ["Ga", 0.0, 0.0, 0.3661], ["Ga", 0.1667, 0.3333, 0.3661], ["Ga", 0.3333, 0.6667, 0.3661], ["Ga", 0.3333, 0.1667, 0.3661], ["Ga", 0.5, 0.5, 0.3661], ["Ga", 0.6667, 0.8333, 0.3661], ["Ga", 0.5, 0.0, 0.3661], ["Ga", 0.6667, 0.3333, 0.3661], ["Ga", 0.8333, 0.6667, 0.3661], ["Ga", 0.8333, 0.1667, 0.3661], ["N", 0.1667, 0.6667, 0.3529], ["N", 0.3333, 1.0, 0.3529], ["N", 0.1667, 0.1667, 0.3529], ["N", 0.3333, 0.5, 0.3529], ["N", 0.5, 0.8333, 0.3529], ["N", 0.5, 0.3333, 0.3529], ["N", 0.6667, 0.6667, 0.3529], ["N", 0.8333, 1.0, 0.3529], ["N", 0.6667, 0.1667, 0.3529], ["N", 0.8333, 0.5, 0.3529], ["N", 0.0, 0.8333, 0.3529], ["N", 1.0, 0.3333, 0.3529], ["H", 0.3333, 1.0, 0.3317], ["H", 0.1667, 0.1667, 0.3317], ["H", 0.3333, 0.5, 0.3317], ["H", 0.5, 0.8333, 0.3317], ["H", 0.6667, 0.6667, 0.3317], ["H", 0.6667, 0.1667, 0.3317], ["H", 0.8333, 0.5, 0.3317], ["H", 0.0, 0.8333, 0.3317], ["H", 1.0, 0.3333, 0.3317], ["Ga", 0.0024, 0.5016, 0.0012], ["Ga", 0.171, 0.8319, 0.9993], ["Ga", 0.0015, 0.9973, 0.9991], ["Ga", 0.1648, 0.3336, 0.008], ["Ga", 0.3376, 0.6706, 0.0002], ["Ga", 0.3317, 0.1738, 0.9986], ["Ga", 0.5028, 0.5013, 0.9982], ["Ga", 0.6679, 0.8362, 0.0003], ["Ga", 0.4974, 0.0095, 0.0022], ["Ga", 0.6693, 0.3383, 0.999], ["Ga", 0.8293, 0.6658, 0.9998], ["Ga", 0.8336, 0.1693, 0.9985], ["N", 0.1703, 0.6665, 0.0141], ["N", 0.3274, 0.0051, 0.0137], ["N", 0.1636, 0.1656, 0.0139], ["N", 0.3349, 0.5006, 0.0131], ["N", 0.5022, 0.8403, 0.0133], ["N", 0.5022, 0.3366, 0.0129], ["N", 0.6641, 0.6683, 0.0135], ["N", 0.8362, 0.0031, 0.0125], ["N", 0.6705, 0.1725, 0.0133], ["N", 0.8349, 0.5024, 0.0133], ["N", 0.0009, 0.8312, 0.0127], ["N", 0.9974, 0.3317, 0.0146], ["Ga", 0.1674, 0.6672, 0.054], ["Ga", 0.3317, 0.0004, 0.0538], ["Ga", 0.1665, 0.1641, 0.0545], ["Ga", 0.3359, 0.5021, 0.0543], ["Ga", 0.5009, 0.8346, 0.0538], ["Ga", 0.5006, 0.3339, 0.0532], ["Ga", 0.6666, 0.6669, 0.0536], ["Ga", 0.8342, 0.0008, 0.0531], ["Ga", 0.6679, 0.1682, 0.0536], ["Ga", 0.8329, 0.5003, 0.0536], ["Ga", 0.0002, 0.8326, 0.0532], ["Ga", 0.9977, 0.3328, 0.055], ["N", 0.0, 0.5, 0.0671], ["N", 0.1667, 0.8333, 0.0671], ["N", 0.0, 0.0, 0.0671], ["N", 0.1667, 0.3333, 0.0671], ["N", 0.3333, 0.6667, 0.0671], ["N", 0.3333, 0.1667, 0.0671], ["N", 0.5, 0.5, 0.0671], ["N", 0.6667, 0.8333, 0.0671], ["N", 0.5, 0.0, 0.0671], ["N", 0.6667, 0.3333, 0.0671], ["N", 0.8333, 0.6667, 0.0671], ["N", 0.8333, 0.1667, 0.0671], ["Ga", 0.0, 0.5, 0.1076], ["Ga", 0.1667, 0.8333, 0.1076], ["Ga", 0.0, 0.0, 0.1076], ["Ga", 0.1667, 0.3333, 0.1076], ["Ga", 0.3333, 0.6667, 0.1076], ["Ga", 0.3333, 0.1667, 0.1076], ["Ga", 0.5, 0.5, 0.1076], ["Ga", 0.6667, 0.8333, 0.1076], ["Ga", 0.5, 0.0, 0.1076], ["Ga", 0.6667, 0.3333, 0.1076], ["Ga", 0.8333, 0.6667, 0.1076], ["Ga", 0.8333, 0.1667, 0.1076], ["N", 0.1667, 0.6667, 0.1209], ["N", 0.3333, 1.0, 0.1209], ["N", 0.1667, 0.1667, 0.1209], ["N", 0.3333, 0.5, 0.1209], ["N", 0.5, 0.8333, 0.1209], ["N", 0.5, 0.3333, 0.1209], ["N", 0.6667, 0.6667, 0.1209], ["N", 0.8333, 1.0, 0.1209], ["N", 0.6667, 0.1667, 0.1209], ["N", 0.8333, 0.5, 0.1209], ["N", 0.0, 0.8333, 0.1209], ["N", 1.0, 0.3333, 0.1209], ["Ga", 0.1667, 0.6667, 0.1615], ["Ga", 0.3333, 1.0, 0.1615], ["Ga", 0.1667, 0.1667, 0.1615], ["Ga", 0.3333, 0.5, 0.1615], ["Ga", 0.5, 0.8333, 0.1615], ["Ga", 0.5, 0.3333, 0.1615], ["Ga", 0.6667, 0.6667, 0.1615], ["Ga", 0.8333, 1.0, 0.1615], ["Ga", 0.6667, 0.1667, 0.1615], ["Ga", 0.8333, 0.5, 0.1615], ["Ga", 0.0, 0.8333, 0.1615], ["Ga", 1.0, 0.3333, 0.1615], ["N", 0.0, 0.5, 0.1747], ["N", 0.1667, 0.8333, 0.1747], ["N", 0.0, 0.0, 0.1747], ["N", 0.1667, 0.3333, 0.1747], ["N", 0.3333, 0.6667, 0.1747], ["N", 0.3333, 0.1667, 0.1747], ["N", 0.5, 0.5, 0.1747], ["N", 0.6667, 0.8333, 0.1747], ["N", 0.5, 0.0, 0.1747], ["N", 0.6667, 0.3333, 0.1747], ["N", 0.8333, 0.6667, 0.1747], ["N", 0.8333, 0.1667, 0.1747], ["Ga", 0.0, 0.5, 0.2153], ["Ga", 0.1667, 0.8333, 0.2153], ["Ga", 0.0, 0.0, 0.2153], ["Ga", 0.1667, 0.3333, 0.2153], ["Ga", 0.3333, 0.6667, 0.2153], ["Ga", 0.3333, 0.1667, 0.2153], ["Ga", 0.5, 0.5, 0.2153], ["Ga", 0.6667, 0.8333, 0.2153], ["Ga", 0.5, 0.0, 0.2153], ["Ga", 0.6667, 0.3333, 0.2153], ["Ga", 0.8333, 0.6667, 0.2153], ["Ga", 0.8333, 0.1667, 0.2153], ["N", 0.1667, 0.6667, 0.2285], ["N", 0.3333, 1.0, 0.2285], ["N", 0.1667, 0.1667, 0.2285], ["N", 0.3333, 0.5, 0.2285], ["N", 0.5, 0.8333, 0.2285], ["N", 0.5, 0.3333, 0.2285], ["N", 0.6667, 0.6667, 0.2285], ["N", 0.8333, 1.0, 0.2285], ["N", 0.6667, 0.1667, 0.2285], ["N", 0.8333, 0.5, 0.2285], ["N", 0.0, 0.8333, 0.2285], ["N", 1.0, 0.3333, 0.2285], ["H", 0.3333, 1.0, 0.2497], ["H", 0.1667, 0.1667, 0.2497], ["H", 0.3333, 0.5, 0.2497], ["H", 0.5, 0.8333, 0.2497], ["H", 0.6667, 0.6667, 0.2497], ["H", 0.6667, 0.1667, 0.2497], ["H", 0.8333, 0.5, 0.2497], ["H", 0.0, 0.8333, 0.2497], ["H", 1.0, 0.3333, 0.2497], ["O", 0.8099, 0.1785, 0.6734], ["Ho", 0.6554, 0.6806, 0.9327], ["O", 0.8295, 0.8353, 0.8384], ["O", 0.2604, 0.5876, 0.6983], ["O", 0.3958, 0.2665, 0.9053], ["Ho", 0.9909, 0.746, 0.7037], ["O", 0.2317, 0.2938, 0.7852], ["O", 0.1719, 0.8008, 0.962], ["O", 0.0679, 0.9382, 0.7324], ["Ho", 0.1886, 0.6, 0.8143], ["O", 0.8768, 0.3422, 0.8746], ["O", 0.5375, 0.4929, 0.6198], ["Ho", 0.7077, 0.977, 0.7041], ["O", 0.7513, 0.8704, 0.6704], ["Ho", 0.8641, 0.8673, 0.7543], ["O", 0.0088, 0.4734, 0.9645], ["O", 0.4652, 0.3946, 0.8266], ["Ca", 0.4757, 0.2275, 0.7987], ["Ho", 0.5023, 0.883, 0.9417], ["O", 0.5773, 0.772, 0.7299], ["Ho", 0.548, 0.5454, 0.719], ["O", 0.2073, 0.3345, 0.6252], ["Ho", 0.7834, 0.3412, 0.6958], ["O", 0.3611, 0.1688, 0.6195], ["Ho", 0.3577, 0.998, 0.6452], ["O", 0.4816, 0.5688, 0.9036], ["O", 0.1712, 0.4314, 0.9137], ["Ho", 0.0592, 0.3119, 0.8768], ["O", 0.5352, 0.9187, 0.8553], ["Ho", 0.863, 0.3332, 0.8234], ["O", 0.9165, 0.1099, 0.8965], ["O", 0.3409, 0.7884, 0.9098], ["Ho", 0.1773, 0.1698, 0.748], ["O", 0.214, 0.825, 0.8073], ["Ho", 0.326, 0.8047, 0.7035], ["O", 0.5038, 0.5173, 0.9605], ["O", 0.0891, 0.8483, 0.861], ["Ho", 0.9971, 0.7879, 0.94], ["O", 0.4178, 0.1218, 0.8412], ["O", 0.8718, 0.8351, 0.9114], ["O", 0.8646, 0.1355, 0.6162], ["Ho", 0.6883, 0.9964, 0.6414], ["O", 0.3453, 0.32, 0.7226], ["Ca", 0.0136, 0.6025, 0.8722], ["O", 0.4704, 0.7057, 0.8105], ["Ho", 0.3098, 0.9018, 0.8488], ["O", 0.7918, 0.6827, 0.7251], ["Ho", 0.7702, 0.5034, 0.7585], ["Ho", 0.4782, 0.7988, 0.766], ["Ho", 0.8599, 0.016, 0.9376], ["O", 0.2696, 0.5866, 0.7709], ["O", 0.9694, 0.5663, 0.825], ["O", 0.3295, 0.2196, 0.9622], ["Ho", 0.839, 0.3554, 0.935], ["O", 0.3597, 0.6795, 0.9626], ["O", 0.6403, 0.3953, 0.7194], ["Ca", 0.4028, 0.6573, 0.6566], ["O", 0.8425, 0.1777, 0.9601], ["O", 0.9787, 0.5966, 0.9174], ["Ho", 0.9798, 0.7808, 0.817], ["O", 0.519, 0.5407, 0.6733], ["O", 0.479, 0.0318, 0.9651], ["O", 0.4955, 0.8967, 0.6733], ["O", 0.1847, 0.8295, 0.6752], ["O", 0.6717, 0.8483, 0.9616], ["Ho", 0.7015, 0.6802, 0.6452], ["Ho", 0.1285, 0.5112, 0.7354], ["O", 0.3318, 0.1117, 0.7604], ["Ho", 0.4385, 0.7187, 0.881], ["O", 0.925, 0.7098, 0.7752], ["O", 0.0209, 0.9859, 0.7897], ["O", 0.528, 0.0193, 0.6186], ["Ho", 0.3665, 0.2614, 0.8608], ["O", 0.2461, 0.6755, 0.8567], ["Ho", 0.9624, 0.951, 0.8728], ["O", 0.7072, 0.3087, 0.7877], ["Ca", 0.0013, 0.3062, 0.6431], ["O", 0.9548, 0.2829, 0.788], ["Ho", 0.711, 0.0884, 0.8808], ["O", 0.6433, 0.1636, 0.915], ["O", 0.1015, 0.3936, 0.8341], ["Ho", 0.0521, 0.1836, 0.8119], ["O", 0.8803, 0.063, 0.736], ["Ho", 0.419, 0.4938, 0.7944], ["O", 0.2811, 0.6679, 0.6226], ["O", 0.977, 0.4638, 0.6192], ["Ho", 0.1875, 0.8792, 0.7629], ["Ho", 0.4865, 0.193, 0.9382], ["O", 0.177, 0.8644, 0.6179], ["O", 0.6428, 0.1374, 0.7218], ["Ho", 0.6751, 0.8967, 0.824], ["Ho", 0.3895, 0.3317, 0.648], ["O", 0.8109, 0.6653, 0.9619], ["O", 0.5806, 0.5194, 0.7666], ["O", 0.6379, 0.8823, 0.9074], ["O", 0.135, 0.1673, 0.8566], ["Ho", 0.7831, 0.1791, 0.7595], ["O", 0.9126, 0.5587, 0.6769], ["O", 0.674, 0.3455, 0.9605], ["O", 0.3799, 0.8977, 0.745], ["O", 0.4198, 0.1735, 0.6754], ["Ho", 0.1755, 0.6182, 0.9368], ["Ho", 0.0559, 0.664, 0.6393], ["O", 0.8702, 0.6805, 0.6207], ["O", 0.0078, 0.9856, 0.9612], ["O", 0.6806, 0.9653, 0.782], ["O", 0.8989, 0.3956, 0.7348], ["Ho", 0.3384, 0.3914, 0.9312], ["Ho", 0.4594, 0.1891, 0.7199], ["O", 0.1157, 0.6991, 0.7315], ["O", 0.6346, 0.7973, 0.6188], ["O", 0.8316, 0.1159, 0.8386]]}, "structure_after_r2scan": {"lattice_angstrom": [[9.567, 5.524, 0.0], [-9.567, 5.524, 0.0], [0.0, 0.0, 48.258]], "sites_fractional": [["Ga", 0.0011, 0.4929, 0.5824], ["Ga", 0.1703, 0.8348, 0.5813], ["Ga", 0.9995, 0.9981, 0.575], ["Ga", 0.1761, 0.3341, 0.5867], ["Ga", 0.3275, 0.6663, 0.5861], ["Ga", 0.3356, 0.1611, 0.5825], ["Ga", 0.5041, 0.4989, 0.5829], ["Ga", 0.6597, 0.824, 0.5811], ["Ga", 0.5013, 0.9982, 0.5818], ["Ga", 0.6673, 0.3317, 0.5749], ["Ga", 0.836, 0.6669, 0.5829], ["Ga", 0.8387, 0.1632, 0.5808], ["N", 0.1627, 0.6636, 0.5685], ["N", 0.3369, 0.9993, 0.5675], ["N", 0.1694, 0.1664, 0.5694], ["N", 0.3363, 0.5008, 0.5706], ["N", 0.4959, 0.8293, 0.5686], ["N", 0.4992, 0.3303, 0.5678], ["N", 0.6696, 0.6629, 0.5682], ["N", 0.8293, 0.9917, 0.5671], ["N", 0.6713, 0.1659, 0.5679], ["N", 0.8355, 0.4997, 0.5685], ["N", 0.0005, 0.8315, 0.5676], ["N", 0.008, 0.3301, 0.5691], ["Ga", 0.1672, 0.6662, 0.5285], ["Ga", 0.3339, 0.9999, 0.5277], ["Ga", 0.1688, 0.1695, 0.5279], ["Ga", 0.3333, 0.5009, 0.5295], ["Ga", 0.4979, 0.8316, 0.5284], ["Ga", 0.4984, 0.3335, 0.5272], ["Ga", 0.6669, 0.6659, 0.5281], ["Ga", 0.8311, 0.9983, 0.5268], ["Ga", 0.6667, 0.1648, 0.5271], ["Ga", 0.8357, 0.5019, 0.5275], ["Ga", 0.0002, 0.8315, 0.5271], ["Ga", 0.0026, 0.3337, 0.5286], ["N", 0.0, 0.5, 0.5143], ["N", 0.1667, 0.8333, 0.5143], ["N", 0.0, 0.0, 0.5143], ["N", 0.1667, 0.3333, 0.5143], ["N", 0.3333, 0.6667, 0.5143], ["N", 0.3333, 0.1667, 0.5143], ["N", 0.5, 0.5, 0.5143], ["N", 0.6667, 0.8333, 0.5143], ["N", 0.5, 0.0, 0.5143], ["N", 0.6667, 0.3333, 0.5143], ["N", 0.8333, 0.6667, 0.5143], ["N", 0.8333, 0.1667, 0.5143], ["Ga", 0.0, 0.5, 0.4738], ["Ga", 0.1667, 0.8333, 0.4738], ["Ga", 0.0, 0.0, 0.4738], ["Ga", 0.1667, 0.3333, 0.4738], ["Ga", 0.3333, 0.6667, 0.4738], ["Ga", 0.3333, 0.1667, 0.4738], ["Ga", 0.5, 0.5, 0.4738], ["Ga", 0.6667, 0.8333, 0.4738], ["Ga", 0.5, 0.0, 0.4738], ["Ga", 0.6667, 0.3333, 0.4738], ["Ga", 0.8333, 0.6667, 0.4738], ["Ga", 0.8333, 0.1667, 0.4738], ["N", 0.1667, 0.6667, 0.4605], ["N", 0.3333, 1.0, 0.4605], ["N", 0.1667, 0.1667, 0.4605], ["N", 0.3333, 0.5, 0.4605], ["N", 0.5, 0.8333, 0.4605], ["N", 0.5, 0.3333, 0.4605], ["N", 0.6667, 0.6667, 0.4605], ["N", 0.8333, 1.0, 0.4605], ["N", 0.6667, 0.1667, 0.4605], ["N", 0.8333, 0.5, 0.4605], ["N", 0.0, 0.8333, 0.4605], ["N", 1.0, 0.3333, 0.4605], ["Ga", 0.1667, 0.6667, 0.4199], ["Ga", 0.3333, 1.0, 0.4199], ["Ga", 0.1667, 0.1667, 0.4199], ["Ga", 0.3333, 0.5, 0.4199], ["Ga", 0.5, 0.8333, 0.4199], ["Ga", 0.5, 0.3333, 0.4199], ["Ga", 0.6667, 0.6667, 0.4199], ["Ga", 0.8333, 1.0, 0.4199], ["Ga", 0.6667, 0.1667, 0.4199], ["Ga", 0.8333, 0.5, 0.4199], ["Ga", 0.0, 0.8333, 0.4199], ["Ga", 1.0, 0.3333, 0.4199], ["N", 0.0, 0.5, 0.4067], ["N", 0.1667, 0.8333, 0.4067], ["N", 0.0, 0.0, 0.4067], ["N", 0.1667, 0.3333, 0.4067], ["N", 0.3333, 0.6667, 0.4067], ["N", 0.3333, 0.1667, 0.4067], ["N", 0.5, 0.5, 0.4067], ["N", 0.6667, 0.8333, 0.4067], ["N", 0.5, 0.0, 0.4067], ["N", 0.6667, 0.3333, 0.4067], ["N", 0.8333, 0.6667, 0.4067], ["N", 0.8333, 0.1667, 0.4067], ["Ga", 0.0, 0.5, 0.3661], ["Ga", 0.1667, 0.8333, 0.3661], ["Ga", 0.0, 0.0, 0.3661], ["Ga", 0.1667, 0.3333, 0.3661], ["Ga", 0.3333, 0.6667, 0.3661], ["Ga", 0.3333, 0.1667, 0.3661], ["Ga", 0.5, 0.5, 0.3661], ["Ga", 0.6667, 0.8333, 0.3661], ["Ga", 0.5, 0.0, 0.3661], ["Ga", 0.6667, 0.3333, 0.3661], ["Ga", 0.8333, 0.6667, 0.3661], ["Ga", 0.8333, 0.1667, 0.3661], ["N", 0.1667, 0.6667, 0.3529], ["N", 0.3333, 1.0, 0.3529], ["N", 0.1667, 0.1667, 0.3529], ["N", 0.3333, 0.5, 0.3529], ["N", 0.5, 0.8333, 0.3529], ["N", 0.5, 0.3333, 0.3529], ["N", 0.6667, 0.6667, 0.3529], ["N", 0.8333, 1.0, 0.3529], ["N", 0.6667, 0.1667, 0.3529], ["N", 0.8333, 0.5, 0.3529], ["N", 0.0, 0.8333, 0.3529], ["N", 1.0, 0.3333, 0.3529], ["H", 0.3333, 1.0, 0.3317], ["H", 0.1667, 0.1667, 0.3317], ["H", 0.3333, 0.5, 0.3317], ["H", 0.5, 0.8333, 0.3317], ["H", 0.6667, 0.6667, 0.3317], ["H", 0.6667, 0.1667, 0.3317], ["H", 0.8333, 0.5, 0.3317], ["H", 0.0, 0.8333, 0.3317], ["H", 1.0, 0.3333, 0.3317], ["Ga", 0.0011, 0.5017, 0.0009], ["Ga", 0.1684, 0.8318, 0.9989], ["Ga", 0.9991, 0.9979, 0.9983], ["Ga", 0.1637, 0.3335, 0.0075], ["Ga", 0.3342, 0.6688, 0.0], ["Ga", 0.3302, 0.1755, 0.998], ["Ga", 0.5018, 0.5014, 0.9978], ["Ga", 0.6666, 0.8365, 0.9999], ["Ga", 0.4962, 0.0119, 0.001], ["Ga", 0.668, 0.3391, 0.9989], ["Ga", 0.8289, 0.6669, 0.9993], ["Ga", 0.832, 0.17, 0.9979], ["N", 0.1687, 0.667, 0.014], ["N", 0.3265, 0.0058, 0.013], ["N", 0.1619, 0.1652, 0.0135], ["N", 0.3343, 0.5006, 0.013], ["N", 0.5001, 0.841, 0.0125], ["N", 0.501, 0.337, 0.0128], ["N", 0.6636, 0.6689, 0.0131], ["N", 0.8344, 0.0037, 0.0122], ["N", 0.669, 0.1729, 0.013], ["N", 0.8339, 0.5033, 0.013], ["N", 0.9996, 0.8324, 0.0124], ["N", 0.9962, 0.3317, 0.0143], ["Ga", 0.167, 0.6673, 0.0538], ["Ga", 0.3316, 0.0006, 0.0533], ["Ga", 0.1662, 0.164, 0.0542], ["Ga", 0.3359, 0.502, 0.0542], ["Ga", 0.5006, 0.835, 0.0533], ["Ga", 0.5004, 0.3338, 0.053], ["Ga", 0.6665, 0.6669, 0.0534], ["Ga", 0.8339, 0.0009, 0.0529], ["Ga", 0.6674, 0.168, 0.0533], ["Ga", 0.8328, 0.5005, 0.0534], ["Ga", 1.0, 0.8328, 0.0529], ["Ga", 0.9973, 0.3326, 0.0547], ["N", 0.0, 0.5, 0.0671], ["N", 0.1667, 0.8333, 0.0671], ["N", 0.0, 0.0, 0.0671], ["N", 0.1667, 0.3333, 0.0671], ["N", 0.3333, 0.6667, 0.0671], ["N", 0.3333, 0.1667, 0.0671], ["N", 0.5, 0.5, 0.0671], ["N", 0.6667, 0.8333, 0.0671], ["N", 0.5, 0.0, 0.0671], ["N", 0.6667, 0.3333, 0.0671], ["N", 0.8333, 0.6667, 0.0671], ["N", 0.8333, 0.1667, 0.0671], ["Ga", 0.0, 0.5, 0.1076], ["Ga", 0.1667, 0.8333, 0.1076], ["Ga", 0.0, 0.0, 0.1076], ["Ga", 0.1667, 0.3333, 0.1076], ["Ga", 0.3333, 0.6667, 0.1076], ["Ga", 0.3333, 0.1667, 0.1076], ["Ga", 0.5, 0.5, 0.1076], ["Ga", 0.6667, 0.8333, 0.1076], ["Ga", 0.5, 0.0, 0.1076], ["Ga", 0.6667, 0.3333, 0.1076], ["Ga", 0.8333, 0.6667, 0.1076], ["Ga", 0.8333, 0.1667, 0.1076], ["N", 0.1667, 0.6667, 0.1209], ["N", 0.3333, 1.0, 0.1209], ["N", 0.1667, 0.1667, 0.1209], ["N", 0.3333, 0.5, 0.1209], ["N", 0.5, 0.8333, 0.1209], ["N", 0.5, 0.3333, 0.1209], ["N", 0.6667, 0.6667, 0.1209], ["N", 0.8333, 1.0, 0.1209], ["N", 0.6667, 0.1667, 0.1209], ["N", 0.8333, 0.5, 0.1209], ["N", 0.0, 0.8333, 0.1209], ["N", 1.0, 0.3333, 0.1209], ["Ga", 0.1667, 0.6667, 0.1615], ["Ga", 0.3333, 1.0, 0.1615], ["Ga", 0.1667, 0.1667, 0.1615], ["Ga", 0.3333, 0.5, 0.1615], ["Ga", 0.5, 0.8333, 0.1615], ["Ga", 0.5, 0.3333, 0.1615], ["Ga", 0.6667, 0.6667, 0.1615], ["Ga", 0.8333, 1.0, 0.1615], ["Ga", 0.6667, 0.1667, 0.1615], ["Ga", 0.8333, 0.5, 0.1615], ["Ga", 0.0, 0.8333, 0.1615], ["Ga", 1.0, 0.3333, 0.1615], ["N", 0.0, 0.5, 0.1747], ["N", 0.1667, 0.8333, 0.1747], ["N", 0.0, 0.0, 0.1747], ["N", 0.1667, 0.3333, 0.1747], ["N", 0.3333, 0.6667, 0.1747], ["N", 0.3333, 0.1667, 0.1747], ["N", 0.5, 0.5, 0.1747], ["N", 0.6667, 0.8333, 0.1747], ["N", 0.5, 0.0, 0.1747], ["N", 0.6667, 0.3333, 0.1747], ["N", 0.8333, 0.6667, 0.1747], ["N", 0.8333, 0.1667, 0.1747], ["Ga", 0.0, 0.5, 0.2153], ["Ga", 0.1667, 0.8333, 0.2153], ["Ga", 0.0, 0.0, 0.2153], ["Ga", 0.1667, 0.3333, 0.2153], ["Ga", 0.3333, 0.6667, 0.2153], ["Ga", 0.3333, 0.1667, 0.2153], ["Ga", 0.5, 0.5, 0.2153], ["Ga", 0.6667, 0.8333, 0.2153], ["Ga", 0.5, 0.0, 0.2153], ["Ga", 0.6667, 0.3333, 0.2153], ["Ga", 0.8333, 0.6667, 0.2153], ["Ga", 0.8333, 0.1667, 0.2153], ["N", 0.1667, 0.6667, 0.2285], ["N", 0.3333, 1.0, 0.2285], ["N", 0.1667, 0.1667, 0.2285], ["N", 0.3333, 0.5, 0.2285], ["N", 0.5, 0.8333, 0.2285], ["N", 0.5, 0.3333, 0.2285], ["N", 0.6667, 0.6667, 0.2285], ["N", 0.8333, 1.0, 0.2285], ["N", 0.6667, 0.1667, 0.2285], ["N", 0.8333, 0.5, 0.2285], ["N", 0.0, 0.8333, 0.2285], ["N", 1.0, 0.3333, 0.2285], ["H", 0.3333, 1.0, 0.2497], ["H", 0.1667, 0.1667, 0.2497], ["H", 0.3333, 0.5, 0.2497], ["H", 0.5, 0.8333, 0.2497], ["H", 0.6667, 0.6667, 0.2497], ["H", 0.6667, 0.1667, 0.2497], ["H", 0.8333, 0.5, 0.2497], ["H", 0.0, 0.8333, 0.2497], ["H", 1.0, 0.3333, 0.2497], ["O", 0.7939, 0.1716, 0.6741], ["Ho", 0.6546, 0.6833, 0.933], ["O", 0.8219, 0.8453, 0.8375], ["O", 0.2413, 0.585, 0.7003], ["O", 0.3919, 0.2777, 0.9047], ["Ho", 0.9718, 0.741, 0.7043], ["O", 0.2221, 0.2949, 0.7844], ["O", 0.1639, 0.7993, 0.9615], ["O", 0.0505, 0.9342, 0.7321], ["Ho", 0.1795, 0.6066, 0.8147], ["O", 0.876, 0.3498, 0.8723], ["O", 0.529, 0.4894, 0.6202], ["Ho", 0.6855, 0.9726, 0.7053], ["O", 0.7219, 0.8585, 0.6719], ["Ho", 0.8506, 0.8654, 0.7536], ["O", 0.0069, 0.4732, 0.9643], ["O", 0.446, 0.402, 0.8275], ["Ca", 0.4669, 0.2433, 0.7972], ["Ho", 0.491, 0.8741, 0.9427], ["O", 0.5697, 0.7674, 0.7327], ["Ho", 0.5355, 0.5376, 0.7194], ["O", 0.1958, 0.3261, 0.6253], ["Ho", 0.7679, 0.3359, 0.6965], ["O", 0.3531, 0.1646, 0.6197], ["Ho", 0.3453, 0.9922, 0.6455], ["O", 0.4769, 0.5868, 0.9051], ["O", 0.1652, 0.4341, 0.9127], ["Ho", 0.0521, 0.3158, 0.8757], ["O", 0.5281, 0.9283, 0.855], ["Ho", 0.8584, 0.3384, 0.8224], ["O", 0.908, 0.1149, 0.8954], ["O", 0.3335, 0.7915, 0.9108], ["Ho", 0.1676, 0.168, 0.7481], ["O", 0.2003, 0.8288, 0.8065], ["Ho", 0.3008, 0.8002, 0.7034], ["O", 0.5057, 0.5193, 0.9601], ["O", 0.081, 0.8556, 0.86], ["Ho", 0.9937, 0.7933, 0.9389], ["O", 0.4009, 0.1268, 0.8391], ["O", 0.8644, 0.8395, 0.9106], ["O", 0.8475, 0.1325, 0.6172], ["Ho", 0.6739, 0.991, 0.6426], ["O", 0.3341, 0.3154, 0.7222], ["Ca", 0.0052, 0.6063, 0.8717], ["O", 0.464, 0.7117, 0.8094], ["Ho", 0.2983, 0.9084, 0.8468], ["O", 0.7748, 0.6747, 0.7261], ["Ho", 0.7563, 0.5008, 0.7585], ["Ho", 0.4636, 0.8014, 0.7661], ["Ho", 0.8499, 0.0174, 0.9363], ["O", 0.2549, 0.5917, 0.7716], ["O", 0.9641, 0.5722, 0.8244], ["O", 0.3286, 0.2248, 0.9617], ["Ho", 0.8354, 0.3602, 0.935], ["O", 0.3484, 0.6708, 0.9623], ["O", 0.6259, 0.3912, 0.7191], ["Ca", 0.3891, 0.6527, 0.6597], ["O", 0.8358, 0.1783, 0.9594], ["O", 0.9729, 0.5988, 0.9173], ["Ho", 0.9689, 0.7863, 0.8163], ["O", 0.5043, 0.5339, 0.6737], ["O", 0.4799, 0.0354, 0.9636], ["O", 0.4749, 0.8936, 0.6744], ["O", 0.1616, 0.823, 0.6752], ["O", 0.6671, 0.847, 0.961], ["Ho", 0.686, 0.6753, 0.6458], ["Ho", 0.1111, 0.5114, 0.7371], ["O", 0.3179, 0.1086, 0.7595], ["Ho", 0.4339, 0.7337, 0.8814], ["O", 0.9044, 0.7089, 0.7756], ["O", 0.0121, 0.9892, 0.7884], ["O", 0.5168, 0.0149, 0.6193], ["Ho", 0.3518, 0.2616, 0.8602], ["O", 0.2418, 0.6866, 0.8563], ["Ho", 0.9531, 0.9556, 0.8717], ["O", 0.6999, 0.3126, 0.7878], ["Ca", 0.9892, 0.3004, 0.6435], ["O", 0.9461, 0.2844, 0.7868], ["Ho", 0.7062, 0.0987, 0.8803], ["O", 0.647, 0.1925, 0.9122], ["O", 0.0951, 0.3981, 0.8327], ["Ho", 0.0425, 0.187, 0.8111], ["O", 0.8551, 0.0562, 0.7364], ["Ho", 0.4044, 0.4967, 0.7942], ["O", 0.2923, 0.667, 0.6225], ["O", 0.9778, 0.4688, 0.6199], ["Ho", 0.1739, 0.8793, 0.7624], ["Ho", 0.4857, 0.2007, 0.9373], ["O", 0.1677, 0.8553, 0.6183], ["O", 0.6292, 0.1379, 0.722], ["Ho", 0.6635, 0.9054, 0.8236], ["Ho", 0.3781, 0.327, 0.6478], ["O", 0.8124, 0.6694, 0.9613], ["O", 0.5569, 0.4932, 0.7675], ["O", 0.6318, 0.9001, 0.9078], ["O", 0.1229, 0.1698, 0.8556], ["Ho", 0.7679, 0.1793, 0.7599], ["O", 0.8894, 0.5558, 0.6771], ["O", 0.6709, 0.3464, 0.9605], ["O", 0.3621, 0.8941, 0.7438], ["O", 0.404, 0.1681, 0.6752], ["Ho", 0.167, 0.6172, 0.9361], ["Ho", 0.0296, 0.6609, 0.6405], ["O", 0.8562, 0.6784, 0.621], ["O", 0.9976, 0.9853, 0.9603], ["O", 0.6558, 0.9748, 0.7828], ["O", 0.8829, 0.3951, 0.7348], ["Ho", 0.3376, 0.4025, 0.9306], ["Ho", 0.4453, 0.1861, 0.7194], ["O", 0.0961, 0.6961, 0.7319], ["O", 0.6407, 0.8029, 0.6188], ["O", 0.8227, 0.1227, 0.8376]]}, "definitions": "The barrier for holes is the channel's valence edge less the insulator's, and that for electrons is the insulator's conduction edge less the channel's. By our own rule, the glass's valence edge passes over one filled level for every 20 anions, which in oxides usually puts it 0.2 to 0.7 eV under the highest, and with nitrogen can put it further. Its conduction edge passes over up to as many empty levels that are spread over fewer than ten atoms.", "run_times": ["r²SCAN and HSE06 on the channel's crystal in our DFT code (4 atoms): 11 s on 16 vCPUs (Intel Xeon).", "melt, quench and vibrations of the glass with PET-MAD, 6 runs (98 atoms): 780 to 1,859 s each on 4 vCPUs (AMD EPYC, Intel Xeon).", "r²SCAN relaxation of the glass in our DFT code, 6 runs (98 atoms): 123 to 684 s each on 16 vCPUs (AMD EPYC).", "levels of the glass in our DFT code, once with HSE06 and twice with dielectric-dependent PBE0, 6 runs (98 atoms): 219 to 588 s each on 16 vCPUs (AMD EPYC, Intel Xeon).", "melt and quench of the insulator on the channel with PET-MAD, 10 runs (280 atoms): 613 to 1,698 s each on 16 vCPUs (AMD EPYC, Intel Xeon).", "r²SCAN relaxation of the stack in our DFT code, 10 runs (370 atoms): 505 to 1,003 s each on 16 vCPUs (AMD EPYC, Intel Xeon)."]}